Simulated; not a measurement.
{"formula": "SrAcGa3", "space_group": "Cmcm", "property": "relaxed structure and formation energy", "method": {"name": "r²SCAN", "program": "dft", "known_error": "On alloys and other crystals with few anions or none in our tests, it missed measured formation enthalpies by 0.05 eV per atom and volumes by 1.5% on average."}, "notes": ["A learned potential took the relaxation's first steps, and DFT finished it. No distortion of lower symmetry was looked for, except any that an order of spins or orbitals brings, so the crystal may be unstable against one.", "The values with spin–orbit coupling rest on a further run, with no atom moved. All the others leave it out.", "The hull is built from a list of measured and predicted phases of these elements, in the same method. Most of those were relaxed by a learned potential and then loosely by DFT, which in a few left the potential's cell as it was.", "The states at the Fermi level are averaged over about 0.1 eV.", "A label such as Ga1 counts that element's sites, in the structure's order.", "The formation energy is relative to fcc Sr (ferromagnetic in r²SCAN, unlike the real metal; the moments lower that metal by about 8 meV per Sr atom), fcc Ac and α-Ga.", "Our list of phases has no other structure of this formula, so none was compared.", "Actinium has no stable isotope, so this crystal is radioactive."], "values": {"formation_energy_eV_per_atom": -0.652, "energy_above_hull_meV_per_atom": 4, "cohesive_energy_eV_per_atom": 3.42, "band_gap_eV": 0.0, "states_at_fermi_level_per_eV_per_atom": 0.54, "unenhanced_sommerfeld_coefficient_mJ_per_K2_per_mol_of_atoms": 1.28, "density_g_per_cm3": 6.2, "volume_Å3_per_atom": 28.08, "magnetic_order": "none", "formation_energy_with_spin_orbit_eV_per_atom": -0.653, "band_gap_with_spin_orbit_eV": 0.0, "states_at_fermi_level_with_spin_orbit_per_eV_per_atom": 0.55, "dimensions_of_bonding": 3, "is_polar": false, "nearest_neighbours_Å": {"Ga–Ga": 2.53, "Sr–Ga": 3.32, "Ac–Ga": 3.45}, "neighbours": {"Sr": "7 Ga (2 at 3.32, 4 at 3.36 and 1 at 3.60 Å) and 4 Sr at 4.14 Å", "Ac": "12 Ga (8 at 3.45, 2 at 3.46 and 2 at 3.52 Å)", "Ga1": "2 Ga at 2.57 Å (117° apart), 5 Sr (4 at 3.36 and 1 at 3.60 Å) and 2 Ac at 3.52 Å", "Ga2": "3 Ga (1 at 2.53 and 2 at 2.54 Å) and 6 Ac (4 at 3.45 and 2 at 3.46 Å)", "Ga3": "3 Ga (1 at 2.53 and 2 at 2.57 Å), 2 Sr at 3.32 Å and 4 Ac at 3.45 Å"}, "lowest_mixture_of_other_formulas": [{"formula": "AcGa2", "space_group": "P6/mmm", "share_of_atoms": 0.6, "formation_energy_eV_per_atom": -0.759, "structure_is_by_analogy": true}, {"formula": "Sr8Ga7", "space_group": "P2_13", "share_of_atoms": 0.333, "formation_energy_eV_per_atom": -0.481, "structure_is_from": "the Materials Project"}, {"formula": "SrGa2", "space_group": "P6/mmm", "share_of_atoms": 0.067, "formation_energy_eV_per_atom": -0.602, "structure_is_from": "the Materials Project"}], "energy_above_that_mixture_meV_per_atom": 4}, "structure": {"cell": {"a": 4.695, "b": 27.298, "c": 4.382}, "sites": [["Sr", "4c", 0, 0.2022, 0.25], ["Ac", "4c", 0, 0.9305, 0.25], ["Ga", "4c", 0, 0.3343, 0.25], ["Ga", "4c", 0, 0.5235, 0.25], ["Ga", "4c", 0, 0.6162, 0.25]], "relaxed_in": "r²SCAN", "before_relaxation": {"source": "a calculated one from the Alexandria database", "space_group": "Cmcm", "cell": {"a": 4.665, "b": 27.545, "c": 4.417}, "sites": [["Sr", "4c", 0, 0.2025, 0.25], ["Ac", "4c", 0, 0.9307, 0.25], ["Ga", "4c", 0, 0.3338, 0.25], ["Ga", "4c", 0, 0.5235, 0.25], ["Ga", "4c", 0, 0.6161, 0.25]]}}, "notes_on_the_results": {"notes": ["No moments survive from a start with parallel spins."]}, "run_times": {"relaxation_and_ground_state": ["The learned potential PET-MAD, first guess at the structure, which DFT may not use (10 atoms): 10 s on 4 vCPUs (AMD EPYC).", "r²SCAN single point, 4 runs (10 atoms): from 27 s (120 k-points, light settings) to 86 s (336 k-points) on 4 vCPUs (Intel Xeon), summing to 4.5 min.", "r²SCAN relaxation (10 atoms, 144 k-points, 5 steps): 43 s on 16 vCPUs (Intel Xeon).", "r²SCAN single point with band energies (10 atoms, 168 k-points, bands at 166 k-points): 30 s on 16 vCPUs (Intel Xeon).", "r²SCAN single point with density of states (10 atoms, 72 k-points, 576-point k-mesh for the density of states): 19 s on 16 vCPUs (Intel Xeon).", "r²SCAN+SOC single point with density of states (10 atoms, 72 k-points, 576-point k-mesh for the density of states): 3.3 min on 16 vCPUs (Intel Xeon).", "Together these used 95 vCPU-minutes."]}}